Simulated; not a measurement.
{"formula": "RuRhPd2", "space_group": "R3m", "property": "Mössbauer parameters", "of": {"nucleus": "99Ru"}, "method": {"name": "r²SCAN", "program": "dft", "known_error": "In our tests its isomer shifts missed 11 measured ones by 0.06 mm/s on average, of a range of 1.9."}, "notes": ["The parameters are for atoms at rest. Velocities are for the γ ray of 89.4 keV. The coupling is eQVzz, for the excited level's tabulated quadrupole moment Q of +231 mb (Stone, IAEA, INDC(NDS)-0833, 2021).", "The isomer shift is against Ru metal, from the density at the nucleus by a straight line that is fitted to the measured shifts of 11 sites. Four of those are complex ions, which we calculated in salts of our own choice. We haven't compared this nucleus's calculated couplings with measured ones."], "structure": {"cell": {"a": 2.736, "c": 26.412}, "sites": [["Ru", "3a", 0, 0, 0], ["Rh", "3a", 0, 0, 0.2559], ["Pd", "3a", 0, 0, 0.4165], ["Pd", "3a", 0, 0, 0.8371]], "relaxed_in": "r²SCAN", "starting_structure": "a calculated one from the Alexandria database"}, "values": {"sites": {"Ru": {"isomer_shift_mm_per_s": -0.06, "quadrupole_coupling_mm_per_s": 0.24, "Vzz_1e21_V_per_m2": 3.06, "asymmetry": 0, "Vzz_axis": "along c"}}}, "ground_state": {"method": "r²SCAN", "program": "dft", "energy_above_hull_meV_per_atom": 70, "magnetic_order": "none"}, "notes_on_the_results": {"notes": ["By Löwdin's projections, Ru's d orbitals hold 7.15 electrons, and dxy + dx²−y² − (dxz + dyz)/2 − dz² is +0.11, with z along the axis of Vzz. These counts move charge from anions to cations, so they compare only between sites with like neighbours, and to about 0.03 electron. A positive imbalance makes Vzz more positive, but uneven p orbitals, which aren't counted, often outweigh it."]}, "run_times": {"this_property": ["r²SCAN single point with electric field gradients, 2 runs (4 atoms): 17 s (8,192 k-points) and 60 s (21,296 k-points) on 16 vCPUs (Intel Xeon).", "r²SCAN single point (4 atoms, 3,456 k-points): 71 s on 4 vCPUs (Intel Xeon).", "Together these used 25 vCPU-minutes."]}}